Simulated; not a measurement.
{"formula": "CuCrIrO6", "space_group": "Cc", "property": "Bader charges", "method": {"name": "r²SCAN+U (U = 3 eV on Cu and 1 eV on Cr), with Bader's analysis of the density", "program": "our DFT code", "known_error": "In our tests on over 100 crystals, our DFT code's and VASP's mean charges of an element differed by 0.01 e in the median, and by about 0.3 e at most, in perchlorates, where our DFT code's match a calculation with all the electrons."}, "notes": ["Sites are numbered by element in the order of the structure's list, and are given only where an element's atoms differ by 0.05 e or more.", "A Bader charge is not an oxidation state: in a salt it's usually smaller, and in an alloy it also counts how the atoms share the space.", "Our own script averages the atoms' charges, and gives any maximum of the density on a bond between two like atoms of a non-metal or metalloid to those atoms.", "The values leave out spin–orbit coupling.", "The remaining notes are on the crystal's structure and ground state.", "A non-collinear magnetic order, of which none was calculated, may be lower.", "The magnetic orders were compared without spin–orbit coupling, which is strong on Ir, and can change which is lowest.", "r²SCAN+U can choose the wrong magnetic order, or give one to a crystal that really has none.", "Where Cu is beyond divalent, the gap and the moments can be false: r²SCAN with a U gave both to LaCuO₃, whose films are paramagnetic metals (Wang et al., arXiv:2504.07369, 2025).", "With a U, an order of the d orbitals can distort a crystal far more than it really does."], "caution": "The crystal's structure or ground state is in some doubt; see the notes after the results.", "values": {"mean_charges_e": {"Cu": 1.33, "Cr": 2.08, "Ir": 2.19, "O": -0.93}, "charges_of_unlike_sites_e": {"O1": -0.85, "O2": -0.96, "O3": -0.98, "O4": -0.99, "O5": -0.95, "O6": -0.87}, "mean_basin_volumes_Å3": {"Cu": 9.4, "Cr": 6.7, "Ir": 10.8, "O": 11.3}}, "structure": {"cell": {"a": 5.152, "b": 8.352, "c": 8.811, "beta": 95.19}, "sites": [["Cu", "4a", 0, 0.0005, 0], ["Cr", "4a", 0.0001, 0.328, 0.7535], ["Ir", "4a", 0.4971, 0.1714, 0.7458], ["O", "4a", 0.1233, 0.4997, 0.1332], ["O", "4a", 0.1576, 0.1809, 0.6288], ["O", "4a", 0.1634, 0.1698, 0.1296], ["O", "4a", 0.3383, 0.3315, 0.867], ["O", "4a", 0.345, 0.3216, 0.3658], ["O", "4a", 0.3783, 0.0009, 0.8633]], "relaxed_in": "r²SCAN+U (U = 3 eV on Cu and 1 eV on Cr)", "starting_structure": "a calculated one from the Alexandria database"}, "ground_state": {"method": "r²SCAN+U", "program": "our DFT code", "energy_above_hull_meV_per_atom": 131, "magnetic_order": "antiferromagnetic"}, "notes_on_the_results": {"notes": ["The remaining notes are on the crystal's structure and ground state.", "The crystal's structure is within 0.1 Å of space group C2/c.", "The crystal's relaxation began in space group P-31c with 18 atoms in the primitive cell, and didn't keep that symmetry.", "The crystal has moments on Ir, which has no U, and in our tests on such compounds so narrow a gap in r²SCAN+U was typically a seventh of HSE06's."]}, "run_times": {"this_property": ["Our DFT code, r²SCAN+U single point with Bader charges (18 atoms, 500 k-points, spin-polarised): 2.9 min on 16 vCPUs (AMD EPYC)."]}}